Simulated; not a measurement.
{"formula": "Pd3Se2", "space_group": "R32", "property": "orbital make-up of the electronic states", "method": {"name": "r²SCAN, with Löwdin's projections of the states", "program": "our DFT code", "known_error": "In our tests on 61 crystals, our DFT code and VASP agreed within 0.05 eV on a centre and 1 point on a share nine times in ten, but another choice of orbitals often changes a share by 10 to 60% of itself, and typically moves a centre by 0.1 eV, or by 0.3 for an early metal's d and 0.7 for a metal's p."}, "notes": ["Our DFT code projects the states on free atoms' orbitals, made orthogonal by Löwdin's method, and our own script averages over energy, so counts and shares are approximate.", "A shell's centre is the mean energy of the middle 80% of its filled states, over all its element's atoms, and its marks are the means around their 10% and 90% points. Its count includes its share of the bonds, so a formally empty shell has one too.", "Energies are from the Fermi level, and states are counted down to −12 eV, or −17 for Se 4p. A shell may have gaps between its marks, so its centre is a mean and needn't be a level. Weight in a distant band can pull a mark far out, and the centre too.", "Densities of states are of both spins, and are converged to about 5%, except beside narrow peaks and in dips. Those at the Fermi level are averaged over about 0.1 eV, so beside a steep edge they take in its tail.", "The rest of the states lies in shells that aren't named, such as most elements' outer s, or in no orbital, as between the atoms. Most metals' empty p shells aren't projected on, so their neighbours' counts and shares take in part of that weight.", "These states are calculated without spin–orbit coupling, which would split Se 4p."], "caution": "The crystal's structure or ground state is in some doubt; see the notes after the results.", "structure": {"cell": {"a": 6.458, "c": 7.854}, "sites": [["Pd", "9d", 0.2504, 0, 0], ["Se", "6c", 0, 0, 0.2528]], "relaxed_in": "r²SCAN", "starting_structure": "a calculated one from the Open Quantum Materials Database"}, "values": {"filled_shells": {"Pd 4d": {"electrons_per_atom": 9.1, "centre_eV": -2.98, "lower_mark_eV": -5.5, "upper_mark_eV": -1.3}, "Se 4p": {"electrons_per_atom": 4.3, "centre_eV": -4.46, "lower_mark_eV": -6.3, "upper_mark_eV": -0.9}}, "states_at_the_fermi_level_per_eV_per_atom": 0.37, "mean_states_per_eV_per_atom_in_ranges_from_the_fermi_level": {"−1.5 to 0 eV": 0.66, "−0.3 to 0 eV": 0.42, "0 to 0.3 eV": 0.3, "0 to 1.5 eV": 0.53}, "shares_at_the_fermi_level_percent": {"Pd 4d": 54, "Se 4p": 35, "the rest": 11}, "states_at_the_fermi_level_per_eV_per_atom_of_its_element": {"Pd 4d": 0.33, "Se 4p": 0.33}}, "ground_state": {"method": "r²SCAN", "program": "our DFT code", "energy_above_hull_meV_per_atom": 16, "magnetic_order": "none"}, "notes_on_the_results": {"notes": ["Within 1.5 eV of the Fermi level the density of states, per eV and atom and averaged over about 0.1 eV, is highest (1.22) at +1.10 eV. It stays above half of that from +0.68 to +1.23 eV. Within 1.5 eV of the Fermi level it is lowest (0.072) at the upper end of that range.", "The remaining notes are on the crystal's structure and ground state.", "Learned potentials relaxed some other structures of this formula and put them higher, and DFT didn't calculate them, so one may still be lower."]}, "run_times": {"this_property": ["Our DFT code, r²SCAN single point with density of states (5 atoms, 8×8×8 k-mesh, 15×15×15 k-mesh for the density of states): 51 s on 4 vCPUs (AMD EPYC)."]}}